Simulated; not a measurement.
{"formula": "HfVGe", "space_group": "P4/nmm", "property": "surface energy and work function", "of": {"face": "(1 0 0)", "termination": "HfVGe, with HfVGe at 1.85 Å beneath it as cut"}, "method": {"name": "r²SCAN on a slab", "program": "dft", "known_error": "In our r²SCAN tests on four faces of Fe and Ni, work functions were 0.25 to 1.0 eV too low, and Fe's mean surface energy matched measurement; other magnets' are untested."}, "notes": ["The slab was started in the crystal's magnetic order, and no other was tried at the face.", "The surface stress is rough: in our test on one face of a metal, it went from 0.8 to 1.9 N/m with the mesh and the thickness.", "The moments are sizes, for each element's outermost atoms, however deep those lie. Each is within a sphere whose radius is about 0.4 of its atom's shortest bond, so a change in that bond at the face changes the value by that alone.", "The slab is bare and stoichiometric. A learned potential (PET-OMat) chose its cut and starting positions, from which r²SCAN relaxed it. A reconstruction may have been missed, and no other thickness was tried.", "The values leave out spin–orbit coupling."], "caution": "The crystal's structure or ground state is in some doubt; see the notes after the results.", "structure": {"origin_choice": 2, "cell": {"a": 3.691, "c": 7.26}, "sites": [["Hf", "2c", 0.25, 0.25, 0.3622], ["V", "2a", 0.75, 0.25, 0], ["Ge", "2c", 0.25, 0.25, 0.7496]], "relaxed_in": "r²SCAN", "starting_structure": "a calculated one from the Open Quantum Materials Database", "slab": {"atoms": 36, "thickness_A": 11.1, "surface_cell": {"a": 3.69, "b": 14.52, "gamma": 90.0}}}, "values": {"surface_energy_J_per_m2": 2.47, "work_function_eV": 4.02, "tensile_surface_stress_averaged_over_directions_N_per_m": 2.4, "outer_atoms_move_out_from_slab_middle_A": {"Hf": -0.12, "V": 0.0, "Ge": 0.14}, "moment_within_spheres_of_topmost_atoms_μB": {"V": 1.76}, "their_moment_within_spheres_in_the_crystal_μB": {"V": 0.73}}, "ground_state": {"method": "r²SCAN", "program": "dft", "energy_above_hull_meV_per_atom": 0, "magnetic_order": "antiferromagnetic", "kind_of_order_is_decided_in_this_method": false}, "notes_on_the_results": {"notes": ["The cut breaks 14.9 Hf–Ge (2.73 Å), 14.9 Hf–Hf (3.29 to 3.69 Å), 7.5 Hf–V (3.21 Å), 7.5 V–Ge (2.59 Å) and 7.5 V–V (2.61 Å) bonds per nm², for the two new faces together.", "The remaining notes are on the crystal's structure and ground state.", "The magnetic order is undecided, since the lowest states are too close to rank with confidence. Only some starts reach its moments, and DFT often gives such a metal moments that the real one lacks, so this one's may not be real."]}, "run_times": {"this_property": ["The learned potential PET-OMat, first guess at the structure, which DFT may not use (12 atoms): 6 s on 4 vCPUs (AMD EPYC).", "The learned potential PET-OMat, screening and relaxations of candidate slabs, 3 runs (at most 96 atoms): from 39 s (1 face) to 2.1 min (12 faces) on 16 vCPUs (AMD EPYC), summing to 4.0 min.", "r²SCAN relaxation in a fixed cell (12 atoms, 100 k-points, spin-polarised, cell with vacuum, 5 steps): 2.3 min on 4 vCPUs (Intel Xeon 6975P-C).", "r²SCAN relaxation in a fixed cell, 3 runs (30 k-points, spin-polarised, cell with vacuum): from 3.1 min (36 atoms, 6 steps) to 28 min (48 atoms, 8 steps) on 16 vCPUs (AMD EPYC), summing to 48 min.", "r²SCAN single point, 2 runs (12 atoms, spin-polarised): 79 s (1,125 k-points) and 2.6 min (225 k-points, cell with vacuum) on 4 vCPUs.", "r²SCAN single point, 3 runs (spin-polarised): from 78 s (12 atoms, 1,080 k-points) to 1.9 min (36 atoms, 60 k-points, cell with vacuum) on 16 vCPUs (AMD EPYC), summing to 5.0 min.", "r²SCAN single point, 2 runs (48 atoms, 60 k-points, spin-polarised, cell with vacuum): 4.5 to 7.7 min each on 32 vCPUs (AMD EPYC).", "Together these used 22 vCPU-hours.", "These runs were for 4 cuts of its faces together."]}}